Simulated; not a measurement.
{"formula": "MgHfIr2", "space_group": "P4/mmm", "property": "relaxed structure and formation energy", "method": {"name": "r²SCAN", "program": "our DFT code", "known_error": "On alloys and other crystals with few anions or none in our tests, it missed measured formation enthalpies by 0.05 eV per atom and volumes by 1.5% on average. Its competing phases and elements may have used any of our builds. Put on one zero, their energies agreed within 0.13 meV per atom in nine of ten, but about one magnetic run in fifty ended in another state."}, "notes": ["A learned potential took the relaxation's first steps, and DFT finished it. No distortion of lower symmetry was looked for, except any that an order of spins or orbitals brings, so the crystal may be unstable against one.", "The values with spin–orbit coupling rest on a further run, with no atom moved. All the others leave it out. In our tests on six compounds, our DFT code and VASP differed by 0.01 eV per atom on average in the coupling's effect on the formation energy.", "The hull is built from a list of measured and predicted phases of these elements, in the same method. Most of those were relaxed by a learned potential and then loosely by DFT, which in a few left the potential's cell as it was.", "In our tests the cohesive energies of 22 transition metals missed by 0.4 eV per atom on average, and a compound carries its elements' errors in proportion.", "The states at the Fermi level are averaged over about 0.1 eV.", "The formation energy is relative to hcp Mg, hcp Hf and fcc Ir."], "structure": {"cell": {"a": 4.41, "c": 3.288}, "sites": [["Mg", "1a", 0, 0, 0], ["Hf", "1c", 0.5, 0.5, 0], ["Ir", "2e", 0, 0.5, 0.5]], "relaxed_in": "r²SCAN", "before_relaxation": {"source": "a calculated one from the Open Quantum Materials Database", "space_group": "P4/mmm", "cell": {"a": 4.415, "c": 3.33}, "sites": [["Mg", "1a", 0, 0, 0], ["Hf", "1c", 0.5, 0.5, 0], ["Ir", "2e", 0, 0.5, 0.5]]}}, "values": {"formation_energy_eV_per_atom": -0.865, "energy_above_hull_meV_per_atom": 43, "cohesive_energy_eV_per_atom": 6.45, "band_gap_eV": 0.0, "states_at_fermi_level_per_eV_per_atom": 0.11, "unenhanced_sommerfeld_coefficient_mJ_per_K2_per_mol_of_atoms": 0.25, "density_g_per_cm3": 15.25, "volume_Å3_per_atom": 15.99, "magnetic_order": "none", "formation_energy_with_spin_orbit_eV_per_atom": -0.853, "band_gap_with_spin_orbit_eV": 0.0, "states_at_fermi_level_with_spin_orbit_per_eV_per_atom": 0.09, "dimensions_of_bonding": 3, "is_polar": false, "nearest_neighbours_Å": {"Hf–Ir": 2.75, "Mg–Ir": 2.75}, "neighbours": {"Mg": "8 Ir at 2.75 Å and 4 Hf at 3.12 Å", "Hf": "8 Ir at 2.75 Å, 4 Mg at 3.12 Å and 2 Hf at 3.29 Å", "Ir": "4 Mg at 2.75 Å, 4 Hf at 2.75 Å and 4 Ir at 3.12 Å"}, "shortest_distances_of_other_pairs_Å": {"Mg–Mg": 3.29}, "lowest_mixture_of_other_formulas": [{"formula": "Mg2HfIr3", "space_group": "Cmmm", "share_of_atoms": 0.75, "formation_energy_eV_per_atom": -0.743, "structure_is_from": "Alexandria"}, {"formula": "HfIr", "space_group": "Cmcm", "share_of_atoms": 0.25, "formation_energy_eV_per_atom": -1.053, "structure_is_by_analogy": true}], "energy_above_that_mixture_meV_per_atom": -44}, "notes_on_the_results": {"notes": ["The crystal lies 43 meV per atom above another structure of this formula, one from the Materials Project in space group Fm-3m. That structure has a formation energy of −0.908 eV per atom and 16.0 Å³ per atom, and is listed with 4 atoms in its primitive cell. On its own mesh of k-points, that structure's gap is zero in r²SCAN.", "No lower state came from starting with parallel spins.", "Its electrons could fill whole bands, but these overlap the next by at least 0.71 eV."]}, "run_times": {"relaxation_and_ground_state": ["The learned potential PET-MAD, first guess at the structure, which DFT may not use (4 atoms): 13 s on 4 vCPUs (AMD EPYC).", "Our DFT code, r²SCAN single point, 4 runs (4 atoms): from 9 s (504 k-points, light settings) to 14 s (504 k-points, spin-polarised, light settings) on 4 vCPUs (Intel Xeon), summing to 43 s.", "Our DFT code, r²SCAN relaxation (4 atoms, 588 k-points, 5 steps): 15 s on 4 vCPUs (Intel Xeon).", "Our DFT code, r²SCAN relaxation (4 atoms, 3,240 k-points, 5 steps): 17 s on 16 vCPUs (Intel Xeon).", "Our DFT code, r²SCAN single point with band energies (4 atoms, 686 k-points, bands at 312 k-points): 16 s on 4 vCPUs (Intel Xeon).", "Our DFT code, r²SCAN single point with density of states (4 atoms, 2,662 k-points): 24 s on 4 vCPUs (Intel Xeon).", "Our DFT code, r²SCAN+SOC single point with density of states (4 atoms, 2,662 k-points): 21 s on 16 vCPUs (Intel Xeon).", "Together these used 18 vCPU-minutes."]}}